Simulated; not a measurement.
{"formula": "Y2CuP2O", "space_group": "C2/m", "property": "spin–orbit splittings at the band edges", "method": {"name": "r²SCAN with spin–orbit coupling", "program": "dft", "known_error": "In our tests on 11 semiconductors with no atom heavier than tellurium, r²SCAN's split-off energies were typically 5% under the measured ones (in Carrier and Wei, arXiv:cond-mat/0403409), while its gaps are usually too narrow, and its spin splittings have had only one test against measurement (Sakano et al., arXiv:1205.3005)."}, "notes": ["The bands, and so the gap, were made self-consistent with spin–orbit coupling, with no atom moved.", "The crystal has an inversion, which with time reversal keeps every level twofold, so no band's spins are split.", "Coordinates of k are in the reciprocal axes of the conventional cell.", "The remaining notes are on the crystal's structure and ground state.", "r²SCAN puts Cu's and Ag's filled d levels too high, so such a compound's gap is typically 0.6 to 1.1 eV too narrow, and can close."], "caution": "The crystal's structure or ground state is in some doubt; see the notes after the results.", "structure": {"cell": {"a": 14.441, "b": 3.992, "c": 10.129, "beta": 134.25}, "sites": [["Y", "4i", 0.1234, 0, 0.4422], ["Y", "4i", 0.175, 0, 0.1419], ["Cu", "4i", 0.3578, 0, 0.1116], ["P", "4i", 0.1497, 0, 0.7684], ["P", "4i", 0.4725, 0, 0.8656], ["O", "4i", 0.2848, 0, 0.439]], "relaxed_in": "r²SCAN", "starting_structure": "a guess, made by putting other elements into a known structure and scaling its cell"}, "values": {"r²SCAN_gap_without_the_coupling_eV": 0.09, "r²SCAN_gap_with_the_coupling_eV": 0.09, "valence_top_at": "near k = (0.21, 0, 0.25)", "conduction_bottom_at": "near k = (0.35, 0, −0.49)", "valence_spin_splitting_meV": 0, "valence_spin_splitting_coefficient_α_eV_Å": 0, "conduction_spin_splitting_meV": 0, "conduction_spin_splitting_coefficient_α_eV_Å": 0}, "ground_state": {"method": "r²SCAN", "program": "dft", "energy_above_hull_meV_per_atom": 34, "magnetic_order": "none"}, "notes_on_the_results": {"notes": ["Without the coupling, neither edge is a threefold level that lies clear of the other bands, so no split-off energy is given.", "The remaining notes are on the crystal's structure and ground state.", "The crystal's relaxation moved far from the starting structure."]}, "run_times": {"this_property": ["r²SCAN+SOC single point with band energies (12 atoms, 81 k-points, with a search for the band edges over many further k-points): 17 s on 16 vCPUs (AMD EPYC)."]}}